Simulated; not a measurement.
{"formula": "Sc3SbP", "space_group": "Pmmn", "property": "orbital make-up of the electronic states", "method": {"name": "r²SCAN, with Löwdin's projections of the states", "program": "our DFT code", "known_error": "In our tests on 61 crystals, our DFT code and VASP agreed within 0.05 eV on a centre and 1 point on a share nine times in ten, but another choice of orbitals often changes a share by 10 to 60% of itself, and typically moves a centre by 0.1 eV, or by 0.3 for an early metal's d and 0.7 for a metal's p."}, "notes": ["Our DFT code projects the states on free atoms' orbitals, made orthogonal by Löwdin's method, and our own script averages over energy, so counts and shares are approximate.", "A shell's centre is the mean energy of the middle 80% of its filled states, over all its element's atoms, and its marks are the means around their 10% and 90% points. Its count includes its share of the bonds, so a formally empty shell has one too.", "Energies are from the Fermi level, and states are counted down to −17 eV. A shell may have gaps between its marks, so its centre is a mean and needn't be a level. Weight in a distant band can pull a mark far out, and the centre too.", "Densities of states are of both spins, and are converged to about 5%, except beside narrow peaks and in dips. Those at the Fermi level are averaged over about 0.1 eV, so beside a steep edge they take in its tail.", "The rest of the states lies in shells that aren't named, such as most elements' outer s, or in no orbital, as between the atoms. Most metals' empty p shells aren't projected on, so their neighbours' counts and shares take in part of that weight.", "The d shell of Sc is wide enough to take in part of the neighbours' states, so its weight in the filled states and at the Fermi level can be too high.", "These states are calculated without spin–orbit coupling, which would split Sb 5p."], "caution": "The crystal's structure or ground state is in some doubt; see the notes after the results.", "structure": {"origin_choice": 2, "cell": {"a": 4.038, "b": 6.217, "c": 8.7}, "sites": [["Sc", "2a", 0.25, 0.25, 0.0862], ["Sc", "4e", 0.25, 0.0045, 0.6601], ["Sb", "2b", 0.25, 0.75, 0.1525], ["P", "2a", 0.25, 0.25, 0.4073]], "relaxed_in": "r²SCAN", "starting_structure": "a calculated one from the Alexandria database"}, "values": {"filled_shells": {"Sc 3d": {"electrons_per_atom": 1.9, "centre_eV": -2.01, "lower_mark_eV": -6.2, "upper_mark_eV": -0.2}, "Sb 5s": {"electrons_per_atom": 1.6, "centre_eV": -9.9, "lower_mark_eV": -10.4, "upper_mark_eV": -8.6}, "Sb 5p": {"electrons_per_atom": 4.0, "centre_eV": -3.09, "lower_mark_eV": -4.7, "upper_mark_eV": -1.9}, "P 3p": {"electrons_per_atom": 4.1, "centre_eV": -3.66, "lower_mark_eV": -4.9, "upper_mark_eV": -2.5}}, "states_at_the_fermi_level_per_eV_per_atom": 0.55, "mean_states_per_eV_per_atom_in_ranges_from_the_fermi_level": {"−1.5 to 0 eV": 0.4, "−0.3 to 0 eV": 0.55, "0 to 0.3 eV": 0.63, "0 to 1.5 eV": 0.81}, "shares_at_the_fermi_level_percent": {"Sc 3d": 88, "Sb 5p": 2, "P 3p": 2, "the rest": 8}, "states_at_the_fermi_level_per_eV_per_atom_of_its_element": {"Sc 3d": 0.81, "Sb 5s": 0.002, "Sb 5p": 0.051, "P 3p": 0.05}}, "ground_state": {"method": "r²SCAN", "program": "our DFT code", "energy_above_hull_meV_per_atom": 62, "magnetic_order": "antiferromagnetic", "kind_of_order_is_decided_in_this_method": false}, "notes_on_the_results": {"notes": ["Within 1.5 eV of the Fermi level the density of states, per eV and atom and averaged over about 0.1 eV, is highest (1.04) at +1.30 eV. Unaveraged, it is under 0.002, as in a gap or a very light band, from about −1.33 to −1.13 eV.", "The remaining notes are on the crystal's structure and ground state.", "The crystal's relaxation began in space group P2_1/m with 10 atoms in the primitive cell, and ended within 0.03 Å of the higher symmetry of space group Pmmn.", "The magnetic order is undecided, since the lowest states are too close to rank with confidence. DFT often gives a metal weak moments that the real one lacks, so this one's may not be real."]}, "run_times": {"this_property": ["Our DFT code, r²SCAN single point with density of states (20 atoms, 120 k-points, 704-point k-mesh for the density of states, spin-polarised): 2.1 min on 16 vCPUs (AMD EPYC)."]}}